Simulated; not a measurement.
{"formula": "KIn(TeO3)2", "space_group": "Pnma", "property": "effective masses", "method": {"name": "r²SCAN without spin–orbit coupling or phonons, as the bare bands' conductivity masses, averaged over each edge's carriers at 300 K", "program": "The DFT code and BoltzTraP2 26.3.1", "known_error": "In our tests against HSE06 with spin–orbit coupling, r²SCAN's mean masses were 8% off for the electrons of 12 semiconductors and 13% off for the holes of nine, which were mostly too light."}, "notes": ["A carrier's mass is the harmonic mean over directions.", "The distance to the next band is the least at one k-point, among the states within 0.1 eV of the edge.", "The remaining notes are on the crystal's structure and ground state.", "The gap in r²SCAN is typically 20 to 30% too narrow, by our tests."], "structure": {"cell": {"a": 13.387, "b": 5.852, "c": 8.313}, "sites": [["K", "4c", 0.129, 0.25, 0.0024], ["In", "4c", 0.4064, 0.25, 0.7891], ["Te", "4c", 0.1978, 0.25, 0.5122], ["Te", "4c", 0.4255, 0.25, 0.2137], ["O", "4c", 0.3363, 0.25, 0.5531], ["O", "4c", 0.4878, 0.25, 0.012], ["O", "8d", 0.0051, 0.5078, 0.8064], ["O", "8d", 0.2023, 0.005, 0.3676]], "relaxed_in": "r²SCAN", "starting_structure": "a measured one from the Crystallography Open Database"}, "values": {"electron_mass_mₑ": 2.0, "electron_masses_by_direction_mₑ": {"along b": 1.7, "along c": 2.0, "along a": 2.2}, "electron_density_of_states_mass_mₑ": 2.0, "effective_density_of_conduction_states_at_300_K_per_cm3": 7.2e+19, "conduction_bottom_at": "Γ", "distance_to_the_next_conduction_band_eV": 0.0, "hole_mass_mₑ": 2.0, "hole_masses_by_direction_mₑ": {"along a": 0.84, "along c": 5.0, "along b": 7.4}, "hole_density_of_states_mass_mₑ": 3.2, "effective_density_of_valence_states_at_300_K_per_cm3": 1.5e+20, "valence_top_at": "Γ", "distance_to_the_next_valence_band_eV": 0.06}, "ground_state": {"method": "r²SCAN", "program": "dft", "energy_above_hull_meV_per_atom": 0, "magnetic_order": "none"}, "run_times": {"this_property": ["r²SCAN single point with band energies, 6 runs (40 atoms, 18 k-points): from 19 s (bands at 24 k-points) to 2.1 min (bands at 245 k-points) on 16 vCPUs (AMD EPYC), summing to 7.6 min.", "r²SCAN single point with band energies (40 atoms, 18 k-points, bands at 1 k-point): 17 s on 4 vCPUs (AMD EPYC).", "BoltzTraP2, band interpolation and Boltzmann transport (40 atoms, 12 bands, 661 irreducible k-points): 20 s on 4 vCPUs (AMD EPYC).", "Together these used 2.1 vCPU-hours."]}}